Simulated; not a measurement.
{"formula": "AgGaS2", "space_group": "I-42d", "property": "the elastic constants, and the bulk, shear and Young's moduli", "method": {"name": "small strains, starting from the crystal as relaxed in revTPSS", "program": "VASP 6.6.1", "run_in": "revTPSS", "as_run": ["VASP strained the relaxed crystal, in revTPSS."], "in_general": "The cell is strained slightly along each independent direction, its atoms are relaxed, and the elastic constants are read from the stresses, in the ground state's own method and magnetic order. The moduli are Hill's means for a dense polycrystal at 0 K. They say how a perfect crystal gives at first, and nothing of when it yields or breaks. Our DFT code, VASP or ABINIT gives the forces and stresses, and our own scripts fit the constants to them. Outside our DFT code they also relax the atoms, and they correct VASP's stress for its cutoff."}, "notes": ["VASP strained the relaxed crystal, in revTPSS."], "caution": "Some of these results are doubtful; see the notes after them.", "values": {"bulk_modulus_in_GPa": null, "shear_modulus_in_GPa": null, "Young's_modulus_in_GPa": null}, "structure": {"cell": {"a": 5.779, "c": 10.387}, "sites": [["Ag", "4a", 0, 0, 0], ["Ga", "4b", 0, 0, 0.5], ["S", "8d", 0.2875, 0.25, 0.125]], "relaxed_in": "revTPSS", "starting_structure": "a measured one from the Crystallography Open Database"}, "notes_on_the_results": {"notes": ["Stiffness: a strain of about 1% moves atoms by up to 0.21 Å, too far for the stresses to be taken as linear in it, so there are no reliable elastic constants. The crystal is very soft along that motion, or unstable. Atoms of the site Ag move furthest, one of them roughly along [210], under the strain ε₂ = −1%, ε₅ = +1.5% (x along a and y in the plane of a and b).", "A linear fit to the stresses all the same gives, in GPa, C₁₁ = 80.2, C₁₂ = 49.1, C₁₃ = 53.5, C₃₃ = 70.2, C₄₄ = −7.0, C₆₆ = 29.3 (atoms relaxed under strains of about 1%, x along a and y in the plane of a and b). By those the crystal would be mechanically unstable. These numbers may be far off, and don't count as results."]}, "run_times": {"this_calculation": ["The learned potential PET-OMat, finite-difference Hessian to precondition DFT's relaxation, 4 runs (8 atoms): 9 to 10 s each on 4 vCPUs (Intel Xeon), summing to 37 s.", "VASP, revTPSS relaxation in a fixed cell for the elastic constants, 4 runs (8 atoms, 5×5×5 k-mesh): from 3.2 min (3 steps) to 17 min (14 steps) on 16 vCPUs, summing to 40 min.", "Together these used 11 vCPU-hours."]}}